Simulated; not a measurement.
{"formula": "Rb2MnBr6", "space_group": "Fm-3m", "property": "orbital make-up of the electronic states", "method": {"name": "r²SCAN+U+rVV10 (U = 1.7 eV on Mn), with Löwdin's projections of the states", "program": "our DFT code", "known_error": "In our tests on eleven compounds of Cr to Ni, VASP's U, which acts on other orbitals than our DFT code's, gave the d states 1 to 9 points more of the valence edge, in one made the lowest empty state another band's, and moved the d states' centre up by up to 0.4 eV and the anion's p down by up to 0.6 in the five where those were compared, while another choice of orbitals often changes a share by 10 to 60% of itself."}, "notes": ["Our DFT code projects the states on free atoms' orbitals, made orthogonal by Löwdin's method, and our own script averages over energy, so counts and shares are approximate.", "A shell's centre is the mean energy of the middle 80% of its filled states, over all its element's atoms, and its marks are the means around their 10% and 90% points. Its count includes its share of the bonds, so a formally empty shell has one too.", "Energies are from the valence-band top, and states are counted down to −12 eV, or −17 for Rb 4p and Br 4p. A shell may have gaps between its marks, so its centre is a mean and needn't be a level. Weight in a distant band can pull a mark far out, and the centre too.", "The U lowers the filled states of the shell that it acts on and raises the empty ones, so these figures depend on its size.", "The shares of the highest filled and the lowest empty state are means over any states that are degenerate with them. Those within 0.3 eV can differ, since a flatter band nearby can outweigh that state.", "The rest of the states lies in shells that aren't named, such as most elements' outer s, or in no orbital, as between the atoms. Most metals' empty p shells aren't projected on, so their neighbours' counts and shares take in part of that weight.", "These states are calculated without spin–orbit coupling, which would split Br 4p and Rb 4p.", "The remaining notes are on the crystal's structure and ground state.", "In our tests on five chlorides and bromides, the gap in r²SCAN with a U was up to 1.5 eV too narrow.", "r²SCAN+U+rVV10 can choose the wrong magnetic order, or give one to a crystal that really has none."], "caution": "The crystal's structure or ground state is in some doubt; see the notes after the results.", "structure": {"cell": {"a": 10.295}, "sites": [["Rb", "8c", 0.25, 0.25, 0.25], ["Mn", "4a", 0, 0, 0], ["Br", "24e", 0.2408, 0, 0]], "relaxed_in": "r²SCAN+U+rVV10 (U = 1.7 eV on Mn)", "starting_structure": "a calculated one from the Alexandria database"}, "values": {"filled_shells": {"Rb 4p": {"electrons_per_atom": 6.0, "centre_eV": -9.29, "lower_mark_eV": -9.3, "upper_mark_eV": -9.3}, "Mn 3d": {"electrons_per_atom": 5.2, "centre_eV": -4.07, "lower_mark_eV": -4.6, "upper_mark_eV": -2.0}, "Br 4p": {"electrons_per_atom": 5.5, "centre_eV": -1.65, "lower_mark_eV": -3.5, "upper_mark_eV": -0.4}}, "shares_within_0.3_eV_of_the_valence_band_top_percent": {"Br 4p": 99}, "shares_within_0.3_eV_of_the_conduction_band_bottom_percent": {"Br 4p": 71, "Mn 3d": 26, "the rest": 2}, "shares_of_the_highest_filled_state_percent": {"Br 4p": 100}, "shares_of_the_lowest_empty_state_percent": {"Br 4p": 70, "Mn 3d": 28, "the rest": 2}}, "ground_state": {"method": "r²SCAN+U+rVV10", "program": "our DFT code", "energy_above_hull_meV_per_atom": 25, "magnetic_order": "antiferromagnetic"}, "notes_on_the_results": {"notes": ["The highest energy at which Rb 4p holds most of the states is −9.21 eV, and the next band begins 4.55 eV above that.", "The remaining notes are on the crystal's structure and ground state.", "The electrons with a U may settle in several states, and this is the lowest that a search found in this cell."]}, "run_times": {"this_property": ["Our DFT code, r²SCAN+U+rVV10 single point with density of states (18 atoms, 5×5×5 k-mesh, 9×9×9 k-mesh for the density of states, spin-polarised): 96 s on 16 vCPUs (Intel Xeon)."]}}